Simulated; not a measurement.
{"formula": "Y2Te3", "space_group": "Fddd", "property": "orbital make-up of the electronic states", "method": {"name": "r²SCAN+rVV10, with Löwdin's projections of the states", "program": "our DFT code", "known_error": "In our tests on 61 crystals, our DFT code and VASP agreed within 0.05 eV on a centre and 1 point on a share nine times in ten, but another choice of orbitals often changes a share by 10 to 60% of itself, and typically moves a centre by 0.1 eV, or by 0.3 for an early metal's d and 0.7 for a metal's p."}, "notes": ["Our DFT code projects the states on free atoms' orbitals, made orthogonal by Löwdin's method, and our own script averages over energy, so counts and shares are approximate.", "A shell's centre is the mean energy of the middle 80% of its filled states, over all its element's atoms, and its marks are the means around their 10% and 90% points. Its count includes its share of the bonds, so a formally empty shell has one too.", "Energies are from the valence-band top, and states are counted down to −17 eV. A shell may have gaps between its marks, so its centre is a mean and needn't be a level. Weight in a distant band can pull a mark far out, and the centre too.", "The shares of the highest filled and the lowest empty state are means over any states that are degenerate with them. Those within 0.3 eV can differ, since a flatter band nearby can outweigh that state.", "The rest of the states lies in shells that aren't named, such as most elements' outer s, or in no orbital, as between the atoms. Most metals' empty p shells aren't projected on, so their neighbours' counts and shares take in part of that weight.", "The d shell of Y is wide enough to take in part of the neighbours' states, so its weight in the filled states can be too high.", "These states are calculated without spin–orbit coupling, which would split Te 5p.", "The remaining notes are on the crystal's structure and ground state.", "Without spin–orbit coupling, a narrow gap in r²SCAN+rVV10 of a compound of Sb, Te, Hg or Tl can be too wide as well as too narrow.", "With spin–orbit coupling a gap in r²SCAN+rVV10 is usually too narrow, so it needn't be nearer the real one than the gap without."], "caution": "The crystal's structure or ground state is in some doubt; see the notes after the results.", "structure": {"origin_choice": 2, "cell": {"a": 8.683, "b": 12.256, "c": 26.016}, "sites": [["Y", "16g", 0.125, 0.125, 0.042], ["Y", "16g", 0.125, 0.125, 0.3755], ["Te", "16e", 0.3774, 0.125, 0.125], ["Te", "32h", 0.1242, 0.3757, 0.2081]], "relaxed_in": "r²SCAN+rVV10", "starting_structure": "a calculated one from the Materials Project"}, "values": {"filled_shells": {"Y 4d": {"electrons_per_atom": 1.9, "centre_eV": null, "lower_mark_eV": null, "upper_mark_eV": -1.1}, "Te 5s": {"electrons_per_atom": 1.7, "centre_eV": -10.46, "lower_mark_eV": -10.9, "upper_mark_eV": -9.6}, "Te 5p": {"electrons_per_atom": 4.6, "centre_eV": -2.02, "lower_mark_eV": -3.3, "upper_mark_eV": -0.9}}, "shares_within_0.3_eV_of_the_valence_band_top_percent": {"Te 5p": 92, "Y 4d": 6, "the rest": 2}, "shares_within_0.3_eV_of_the_conduction_band_bottom_percent": {"Y 4d": 88, "Te 5p": 7, "the rest": 4}, "shares_of_the_highest_filled_state_percent": {"Te 5p": 98, "the rest": 1}, "shares_of_the_lowest_empty_state_percent": {"Y 4d": 92, "Te 5p": 4, "the rest": 4}}, "ground_state": {"method": "r²SCAN+rVV10", "program": "our DFT code", "energy_above_hull_meV_per_atom": 0, "magnetic_order": "none"}, "notes_on_the_results": {"notes": ["Part of Y 4d lies far down, among the s bands, which pull its lower mark down to −8.8 eV, and can pull its centre too, which comes out at −2.66 eV, so neither is given as a value.", "The remaining notes are on the crystal's structure and ground state.", "The ground state's band edges weren't searched for again with spin–orbit coupling, so its gap with that may be too wide."]}, "run_times": {"this_property": ["Our DFT code, r²SCAN+rVV10 single point with density of states (20 atoms, 5×5×5 k-mesh, 8×8×8 k-mesh for the density of states): 89 s on 16 vCPUs (AMD EPYC)."]}}